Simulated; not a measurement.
{"formula": "Co2ScSnO6", "space_group": "R3", "property": "band gap and magnetic moments under pressure", "method": {"name": "r²SCAN+U (U = 2.3 eV on Co), from cells of slightly less and more volume with the shape and atoms relaxed, at 0 K", "program": "dft", "known_error": "In our tests of r²SCAN on nine mostly stiff crystals without moments, the gap's dE/d ln V was on average 1.0 eV from the measured one and its dE/dP 7 meV per GPa, though a soft crystal's error per GPa can be many times that, and those tests say nothing of a magnet's slopes."}, "notes": ["The slopes leave out spin–orbit coupling, which can change them.", "The remaining notes are on the crystal's structure and ground state.", "In our tests on oxides, the gap in r²SCAN with a U missed measured ones by 0.5 eV on average, and was about as often too wide as too narrow.", "r²SCAN+U can choose the wrong magnetic order, or give one to a crystal that really has none."], "caution": "Some of these results are doubtful; see the notes after them.", "structure": {"cell": {"a": 5.152, "c": 13.982}, "sites": [["Co", "3a", 0, 0, 0], ["Co", "3a", 0, 0, 0.4823], ["Sc", "3a", 0, 0, 0.2022], ["Sn", "3a", 0, 0, 0.691], ["O", "9b", -0.0005, 0.2922, 0.0882], ["O", "9b", 0.0069, 0.6392, 0.262]], "relaxed_in": "r²SCAN+U (U = 2.3 eV on Co)", "starting_structure": "a calculated one from the Alexandria database"}, "values": {"gap_slope_with_pressure_meV_per_GPa": 1.9, "gap_slope_with_log_volume_eV": -0.34, "least_direct_gap_slope_with_log_volume_eV": 0.19, "log_moment_slope_with_log_volume": 0.91, "hydrostatic_bulk_modulus_GPa": 184}, "ground_state": {"method": "r²SCAN+U", "program": "dft", "energy_above_hull_meV_per_atom": 65, "band_gap_eV": 2.6, "band_gap_with_spin_orbit_eV": 2.59, "magnetic_order": "ferromagnetic"}, "notes_on_the_results": {"notes": ["With 2% less and more volume (steps of 0.02 in ln V), and the shape and atoms relaxed, in the same magnetic order, the pressure changes by +3.84 and −3.52 GPa, which is a bulk modulus of 184 GPa. Each 1% of volume changes a by 0.27% and c by 0.46%.", "The r²SCAN+U gap changes by +7 meV when squeezed and by −6 meV when stretched, so dE/d ln V is −0.34 eV and dE/dP is 1.9 meV per GPa.", "The least direct gap changes by −4 meV when squeezed and by +4 meV when stretched, so its dE/d ln V is 0.19 eV and its dE/dP is −1.1 meV per GPa.", "The integral of the spin density's size, which is 0.37 μB per atom, changes by −1.89% when squeezed and by +1.76% when stretched, so d ln m/d ln V is 0.91. The net moment doesn't change.", "A slope of under 1 eV in the volume is within the method's error, so even its sign is unsure."]}, "run_times": {"this_property": ["r²SCAN+U relaxation in a fixed cell, 5 runs (10 atoms, 7×7×7 k-mesh, spin-polarised): from 13 s (2 steps) to 30 s (5 steps) on 16 vCPUs (AMD EPYC), summing to 2.0 min.", "r²SCAN+U single point with band energies, 3 runs (10 atoms, 7×7×7 k-mesh, spin-polarised): from 11 s (bands at 44 k-points) to 13 s (bands at 54 k-points) on 16 vCPUs (AMD EPYC), summing to 37 s.", "Together these used 42 vCPU-minutes."]}}